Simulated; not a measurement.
{"formula": "CaBiMnO5", "space_group": "P2_1/c", "property": "relaxed structure and formation energy", "method": {"name": "r²SCAN+U (U = 1.7 eV on Mn)", "program": "dft", "known_error": "On oxides and halides with a U in our tests, it missed measured formation enthalpies by 0.03 eV per atom and volumes by 1% on average. Its competing phases and elements may have used any of our builds. Put on one zero, their energies agreed within 0.13 meV per atom in nine of ten, but about one magnetic run in fifty ended in another state."}, "notes": ["A learned potential took the relaxation's first steps, and DFT finished it. No distortion of lower symmetry was looked for, except any that an order of spins or orbitals brings, so the crystal may be unstable against one.", "The values with spin–orbit coupling rest on a further run, with no atom moved and the spins started along c. All the others leave it out. In our tests on four compounds of Pb, formation energies lay 0.12 eV per atom below measured enthalpies on average without the coupling, and 0.03 below with it.", "The hull is built from a list of measured and predicted phases of these elements, in the same method. Most of those were relaxed by a learned potential and then loosely by DFT, which in a few left the potential's cell as it was.", "The energies of the metals with a U, and of O₂, F₂ and Cl₂, each have a shift that is fitted to measured formation enthalpies.", "A label such as O1 counts that element's sites, in the structure's order.", "The formation energy is relative to fcc Ca, rhombohedral Bi, Mn's fitted energy and O₂'s fitted energy.", "In our tests on oxides, the gap in r²SCAN with a U missed measured ones by 0.5 eV on average, and was about as often too wide as too narrow.", "r²SCAN+U can choose the wrong magnetic order, or give one to a crystal that really has none."], "caution": "Some of these results are doubtful; see the notes after them.", "values": {"formation_energy_eV_per_atom": -1.949, "energy_above_hull_meV_per_atom": 112, "band_gap_eV": 1.56, "gap_is_direct": false, "least_direct_gap_eV": 1.61, "density_g_per_cm3": 5.07, "volume_Å3_per_atom": 15.71, "magnetic_order": "ferromagnetic", "kind_of_order_is_decided_in_this_method": false, "net_moment_μB_per_formula_unit": 2.0, "formation_energy_with_spin_orbit_eV_per_atom": -1.893, "band_gap_with_spin_orbit_eV": 1.53, "dimensions_of_bonding": 3, "is_polar": false, "nearest_neighbours_Å": {"Mn–O": 1.67, "Bi–O": 2.12, "Ca–O": 2.31}, "neighbours": {"Ca": "6 O at 2.31 to 2.41 Å [CaO₆ octahedron, angles 73 to 112°]", "Bi": "6 O (5 at 2.12 to 2.48 and 1 at 2.83 Å) [1 more O at 3.34 Å]", "Mn": "4 O (1 at 1.67, 2 at 1.69 and 1 at 1.71 Å) [MnO₄ tetrahedron, angles 102 to 113°]", "O1, O2 and O4": "1 Mn at 1.69 to 1.71 Å, 1 Ca at 2.32 to 2.37 Å and 1 Bi at 2.32 to 2.48 Å", "O3": "2 Bi at 2.12 and 2.26 Å and 2 Ca at 2.35 and 2.41 Å", "O5": "1 Mn at 1.67 Å, 1 Ca at 2.31 Å and 1 Bi at 2.83 Å"}, "shortest_distances_of_other_pairs_Å": {"Bi–Mn": 3.34, "Bi–Bi": 3.43, "Ca–Mn": 3.57, "Ca–Bi": 3.59, "Ca–Ca": 3.64, "Mn–Mn": 4.0}, "lowest_mixture_of_other_formulas": [{"formula": "Ca2Mn3O8", "space_group": "C2/m", "share_of_atoms": 0.542, "formation_energy_eV_per_atom": -2.432, "structure_is_from": "the Materials Project"}, {"formula": "Bi4O7", "space_group": "P-1", "share_of_atoms": 0.229, "formation_energy_eV_per_atom": -1.291, "structure_is_from": "the Materials Project"}, {"formula": "Ca2Bi2O7", "space_group": "Imma", "share_of_atoms": 0.229, "formation_energy_eV_per_atom": -1.955, "structure_is_by_analogy": true}], "energy_above_that_mixture_meV_per_atom": 112}, "structure": {"cell": {"a": 5.676, "b": 11.724, "c": 8.02, "beta": 109.59}, "sites": [["Ca", "4e", 0.0498, 0.0921, 0.1915], ["Bi", "4e", 0.461, 0.0956, 0.8306], ["Mn", "4e", 0.3275, 0.6453, 0.0208], ["O", "4e", 0.193, 0.7245, 0.5064], ["O", "4e", 0.2588, 0.5632, 0.1742], ["O", "4e", 0.272, 0.0222, 0.0133], ["O", "4e", 0.2478, 0.5779, 0.8236], ["O", "4e", 0.3681, 0.1782, 0.4151]], "relaxed_in": "r²SCAN+U (U = 1.7 eV on Mn)", "before_relaxation": {"source": "a calculated one from the Materials Project", "space_group": "P2_1/c", "cell": {"a": 5.855, "b": 11.746, "c": 8.225, "beta": 110.14}, "sites": [["Ca", "4e", 0.0525, 0.0868, 0.1916], ["Bi", "4e", 0.4682, 0.0971, 0.8362], ["Mn", "4e", 0.3259, 0.6467, 0.0276], ["O", "4e", 0.1986, 0.7182, 0.5031], ["O", "4e", 0.2383, 0.5637, 0.1674], ["O", "4e", 0.2701, 0.026, 0.0114], ["O", "4e", 0.2702, 0.5794, 0.833], ["O", "4e", 0.3753, 0.1856, 0.3823]]}}, "notes_on_the_results": {"notes": ["Through its 6 O, Ca shares edges with 1 Ca and 3 Bi, and corners with 2 Bi and 4 Mn. Through its 6 O, Bi shares edges with 3 Ca, 1 Bi and 1 Mn, and corners with 2 Ca and 2 Mn. Through its 4 O, Mn shares an edge with 1 Bi, and corners with 4 Ca and 2 Bi.", "No other structure of this formula was found to lie lower.", "The magnetic order is undecided, since the lowest states are too close to rank with confidence.", "Occupations of the d shells' natural orbitals, out of 1 for each spin, with U = 1.7 eV on Mn: Mn, majority 0.99 × 2, 0.49, 0.48 × 2 and minority 0.38 × 2, 0.37, 0.26, 0.25.", "The electrons with a U may settle in several states, and this is the lowest that a search found in this cell.", "The band gap is indirect, from Γ to the zone-boundary point k = (0.5, 0, 0). Both edges of the gap belong to the majority spin. The least direct gap within one spin lies at the zone-boundary point k = (0.5, 0, 0). Here k is in the reciprocal axes of the conventional cell."]}, "run_times": {"relaxation_and_ground_state": ["The learned potential PET-OMat, first guess at the structure, which DFT may not use (32 atoms): 8 s on 4 vCPUs (AMD EPYC).", "r²SCAN+U single point, 20 runs (spin-polarised): from 9 s (32 atoms, 24 k-points, light settings) to 1.9 min (32 atoms, 90 k-points) on 16 vCPUs (AMD EPYC), summing to 8.8 min.", "r²SCAN+U single point, 3 runs (32 atoms, light settings): from 20 s to 23 s (both of those: 12 k-points, spin-polarised) on 4 vCPUs (AMD EPYC), summing to 64 s.", "r²SCAN+U search for the lowest filling of the orbitals, 2 runs (32 atoms, 6 k-points, spin-polarised, light settings): 32 to 36 s each on 4 vCPUs (AMD EPYC).", "r²SCAN+U relaxation (32 atoms, 24 k-points, spin-polarised, 8 steps): 52 s on 16 vCPUs (AMD EPYC).", "r²SCAN+U single point with band energies, 4 runs (32 atoms, spin-polarised): from 26 s (12 k-points, bands at 21 k-points) to 4.7 min (90 k-points, bands at 81 k-points) on 16 vCPUs, summing to 6.6 min.", "r²SCAN+U+SOC single point with band energies (32 atoms, 12 k-points, bands at 21 k-points): 53 s on 16 vCPUs (AMD EPYC).", "Together these used 4.7 vCPU-hours."]}}